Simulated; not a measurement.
{"material": "amorphous SiO₂/largely crystalline HfO₂ with an oxide layer of 75% Rb and 25% Y", "family": "dipole layers between amorphous silica and largely crystalline hafnia", "design": {"dopant": "Rb", "codopant": "Y", "share": 25}, "added_cations_1e14_per_cm2": {"Rb": 5.44, "Y": 1.81}, "method": "Learned potentials made this structure. NEP89 quenched the two films, and PET-MAD relaxed them, and then, with every mass set to 25 u, melted the middle of the stack at 5000 K, held it at 3200 K for 4.5 ps, cooled it to 1400 K in 9 ps and then to 100 K, and relaxed it. r²SCAN at 500 eV (PAW, Γ point, dipole correction) then relaxed it for up to 12 steps, towards 0.12 eV/Å. Atoms tagged 0 stayed where the potentials put them, and those tagged 2 moved as one body. The undoped stacks' and crystalline oxides' values were calculated beforehand in the DFT code, with the same PAW files. A threshold shift is the vacuum step of a blank, which is the same stack with a layer of HfO₂, less this stack's.", "check_against_measurements": "This method missed its check: for six elements, differences between mean shifts were 0.32 V off, where 0.25 was allowed and predicting no change gives 0.44. That supports a large change's direction, and not its size. The other quantities are unchecked. No measured shift was compared for Rb. Measured with Y alone, in other stacks: −0.14 V for 0.1 nm of its oxide, and −0.22 V for 0.7 nm (Zheng et al., IEEE Transactions on Electron Devices, 2022).", "limits": "There is no silicon channel, gate metal or fixed charge, and the layer was put at the interface by hand. The potentials have no explicit long-range electrostatics. PET-MAD's energies favour large dipoles more than r²SCAN's do, so it probably exaggerates differences between layers. The slab's free faces can set its gap. The melt's height is fixed by an assumed volume for each oxide, which the added thickness mostly repeats.", "note": "This is one small glass. Its step scatters from glass to glass by 0.6 to 1.2 V, depending on the layer, so only the mean of many is a prediction. A state's shares are as the DFT code divides it among the atoms, and another division would give other shares.", "zero_of_the_shifts": "The blank only adds HfO₂ to HfO₂, which should shift nothing, yet its vacuum step lies 0.26 ± 0.05 V from that of the stack with no layer, for an unknown cause. So the zero of these shifts is unsure by about that much, and those from the blank were mostly more negative than the measured ones.", "threshold_shift_of_all_cells_V": {"mean": -1.668, "standard_error": 0.107, "cells": 122, "mean_from_the_stack_with_no_layer": -1.406}, "r2SCAN": {"vacuum_step_hafnia_less_silica_eV": 0.008, "slab_gap_eV": 3.68, "highest_filled_state_shares": {"O": 0.95, "Si": 0.0, "Hf": 0.05, "Rb": 0.0, "Y": 0.0}, "lowest_empty_state_shares": {"O": 0.69, "Si": 0.25, "Hf": 0.01, "Rb": 0.03, "Y": 0.01}, "threshold_shift_V": -1.007, "largest_force_left_eV_per_angstrom": 0.077, "dopants": {"Rb": {"effective_coordination_number": 5.88, "oxygen_bond_angstrom": 2.912, "share_of_its_oxygens_on_Si": 0.55, "share_of_its_oxygens_on_Hf": 0.48}, "Y": {"effective_coordination_number": 4.71, "oxygen_bond_angstrom": 2.206, "share_of_its_oxygens_on_Si": 0.4, "share_of_its_oxygens_on_Hf": 0.7}}, "Si_O_Si_bridges": 45, "oxygens_on_one_Si": 6, "O_O_bonds": 0}, "structure_from_the_learned_potentials": {"cell_angstrom": [10.5, 10.5, 29.0], "elements": "O O Si Si Si Si O Si O O O Si O O O O O O O O Si Si Si Si O O O O O O O Si O O O O O O Si O Si O O O Si Si Si Si O O Si Si Si O O O Si O O O O O O Si Si Si O O O O O O Hf O O O Hf O Hf O O Hf Hf O Hf O O O O Hf O Hf Hf O O O O O O O O O O O O O O O O Hf O O Hf Hf O Hf O O O O Hf Hf Hf O Hf Hf Hf Hf O O O O O O Hf O O O O Hf Hf O O Hf Rb O O Rb O Y O O Rb Rb O Rb Y Rb", "tags": "01000011111001110101001001000010001001101101101111101111101100010011000011211122222122212221112211222121211111121222211212121221121122211211212111111111111111", "positions_angstrom": [[1.488, 1.186, 6.862], [3.549, 1.557, 9.678], [5.208, 3.607, 6.206], [2.001, 6.512, 8.427], [0.108, 1.765, 7.557], [2.524, 10.424, 6.636], [1.494, 2.612, 11.14], [7.566, 1.979, 13.734], [4.01, 3.292, 11.7], [4.053, 8.99, 12.868], [7.025, 2.848, 12.381], [10.142, 4.735, 7.856], [2.964, 9.984, 8.155], [10.128, 9.198, 9.952], [4.32, 9.742, 10.379], [7.829, 0.423, 13.234], [0.076, 7.246, 5.063], [9.777, 9.09, 12.602], [6.92, 10.474, 6.075], [7.362, 8.335, 13.488], [5.449, 0.636, 6.409], [6.545, 5.991, 6.348], [3.887, 4.902, 11.468], [3.738, 6.014, 6.071], [5.057, 3.62, 7.823], [6.687, 3.721, 9.815], [7.717, 6.801, 5.592], [5.443, 2.107, 5.729], [2.614, 6.814, 5.238], [1.752, 9.341, 5.704], [2.12, 7.193, 9.879], [5.653, 4.68, 8.886], [9.348, 0.839, 7.047], [1.266, 7.563, 7.431], [7.755, 9.487, 10.996], [9.539, 5.99, 7.036], [3.376, 6.123, 7.656], [1.801, 9.523, 11.418], [8.984, 5.884, 10.266], [9.103, 8.836, 6.177], [3.365, 9.866, 11.757], [0.172, 1.704, 9.141], [10.342, 3.314, 7.076], [8.88, 2.615, 14.323], [7.676, 3.606, 11.118], [9.23, 7.217, 5.992], [3.06, 2.123, 11.118], [8.119, 9.428, 12.658], [4.648, 5.267, 10.021], [9.124, 4.743, 9.112], [0.019, 2.066, 10.694], [4.172, 0.146, 9.034], [1.472, 6.453, 11.2], [8.026, 5.206, 11.402], [10.407, 6.149, 10.931], [1.542, 7.084, 12.638], [0.199, 9.701, 11.406], [7.96, 9.428, 8.272], [10.343, 0.762, 11.589], [9.203, 2.956, 10.959], [6.523, 4.466, 5.78], [3.907, 4.44, 5.643], [3.986, 0.092, 5.889], [8.544, 8.894, 9.7], [1.427, 7.761, 5.814], [8.323, 10.082, 6.845], [4.349, 5.793, 12.689], [2.29, 5.056, 11.196], [5.176, 6.732, 5.881], [1.083, 5.178, 8.467], [6.45, 5.825, 7.998], [5.37, 0.556, 8.028], [7.608, 4.423, 19.245], [7.618, 3.88, 17.322], [7.613, 4.271, 22.115], [2.451, 10.384, 20.281], [4.287, 8.92, 19.953], [9.154, 5.605, 20.321], [7.614, 8.052, 23.494], [0.618, 6.805, 21.913], [4.114, 4.277, 22.125], [5.864, 5.387, 22.398], [4.112, 8.055, 23.5], [2.378, 7.874, 19.548], [5.864, 0.143, 22.407], [0.614, 4.276, 22.124], [9.363, 1.506, 23.887], [6.334, 1.907, 14.852], [2.362, 1.511, 23.894], [4.113, 2.807, 23.518], [5.864, 1.508, 23.884], [0.597, 9.726, 19.622], [0.967, 6.27, 19.467], [4.497, 1.437, 17.005], [2.364, 9.203, 23.931], [2.363, 3.955, 23.938], [0.481, 4.376, 18.858], [2.857, 2.562, 19.233], [9.36, 3.951, 23.936], [0.616, 9.53, 22.114], [4.106, 1.558, 21.931], [7.629, 6.315, 18.404], [2.362, 6.76, 23.878], [5.796, 0.111, 20.301], [7.612, 1.553, 21.929], [0.638, 1.245, 18.827], [2.369, 4.132, 15.197], [7.397, 0.906, 17.719], [6.105, 2.781, 19.188], [6.286, 2.449, 16.929], [3.94, 9.491, 18.046], [4.102, 6.806, 21.914], [2.744, 0.926, 17.992], [0.615, 8.053, 23.499], [5.866, 9.199, 23.926], [2.364, 0.149, 22.412], [7.614, 9.526, 22.108], [6.037, 8.058, 19.839], [4.882, 3.88, 16.092], [4.112, 9.53, 22.115], [2.559, 8.177, 17.189], [0.613, 2.806, 23.519], [7.447, 1.142, 19.669], [9.365, 6.756, 23.866], [0.433, 2.8, 19.951], [9.364, 5.387, 22.398], [2.363, 5.393, 22.403], [7.999, 7.41, 19.903], [10.013, 7.954, 19.47], [5.867, 3.953, 23.937], [2.167, 8.651, 15.359], [1.697, 6.339, 17.514], [5.862, 6.759, 23.865], [0.615, 1.558, 21.932], [7.613, 2.804, 23.515], [4.196, 5.079, 18.395], [9.222, 0.01, 20.262], [9.362, 9.196, 23.924], [1.257, 9.63, 17.752], [3.349, 5.126, 16.638], [9.365, 0.143, 22.407], [8.887, 2.799, 19.795], [7.612, 6.8, 21.911], [4.198, 3.934, 19.885], [6.882, 5.947, 15.573], [3.999, 6.879, 16.031], [5.967, 5.048, 20.364], [5.944, 9.592, 15.681], [8.357, 7.266, 9.708], [3.643, 2.362, 15.09], [2.433, 5.143, 20.391], [3.297, 0.946, 12.238], [10.265, 3.136, 16.544], [5.888, 7.493, 11.259], [2.052, 1.468, 16.243], [10.463, 10.301, 15.277], [3.188, 7.363, 13.95], [0.212, 4.363, 13.346]]}, "structure_after_r2SCAN": {"cell_angstrom": [10.5, 10.5, 29.0], "elements": "O O Si Si Si Si O Si O O O Si O O O O O O O O Si Si Si Si O O O O O O O Si O O O O O O Si O Si O O O Si Si Si Si O O Si Si Si O O O Si O O O O O O Si Si Si O O O O O O Hf O O O Hf O Hf O O Hf Hf O Hf O O O O Hf O Hf Hf O O O O O O O O O O O O O O O O Hf O O Hf Hf O Hf O O O O Hf Hf Hf O Hf Hf Hf Hf O O O O O O Hf O O O O Hf Hf O O Hf Rb O O Rb O Y O O Rb Rb O Rb Y Rb", "tags": "01000011111001110101001001000010001001101101101111101111101100010011000011211122222122212221112211222121211111121222211212121221121122211211212111111111111111", "positions_angstrom": [[1.488, 1.186, 6.862], [3.529, 1.546, 9.651], [5.208, 3.607, 6.206], [2.001, 6.512, 8.427], [0.108, 1.765, 7.557], [2.524, 10.424, 6.636], [1.522, 2.622, 11.131], [7.596, 1.896, 13.624], [4.07, 3.271, 11.625], [4.178, 9.016, 12.802], [7.006, 2.699, 12.251], [10.142, 4.735, 7.856], [2.964, 9.984, 8.155], [10.208, 9.205, 9.851], [4.394, 9.749, 10.35], [8.102, 0.393, 13.165], [0.076, 7.246, 5.063], [9.901, 8.997, 12.486], [6.92, 10.474, 6.075], [7.498, 8.281, 13.394], [5.449, 0.636, 6.409], [6.545, 5.991, 6.348], [3.94, 4.878, 11.429], [3.738, 6.014, 6.071], [5.057, 3.62, 7.823], [6.702, 3.726, 9.784], [7.717, 6.801, 5.592], [5.443, 2.107, 5.729], [2.614, 6.814, 5.238], [1.752, 9.341, 5.704], [2.13, 7.176, 9.877], [5.653, 4.68, 8.886], [9.348, 0.839, 7.047], [1.266, 7.563, 7.431], [7.846, 9.492, 10.951], [9.539, 5.99, 7.036], [3.376, 6.123, 7.656], [1.898, 9.519, 11.332], [9.023, 5.854, 10.294], [9.103, 8.836, 6.177], [3.442, 9.876, 11.723], [0.19, 1.705, 9.134], [10.342, 3.314, 7.076], [8.757, 2.759, 14.252], [7.694, 3.56, 11.084], [9.23, 7.217, 5.992], [3.078, 2.122, 11.097], [8.262, 9.387, 12.593], [4.645, 5.288, 9.978], [9.138, 4.735, 9.114], [0.055, 2.058, 10.691], [4.172, 0.146, 9.034], [1.514, 6.424, 11.206], [8.039, 5.162, 11.401], [10.447, 6.086, 10.97], [1.646, 7.094, 12.612], [0.296, 9.675, 11.316], [7.96, 9.428, 8.272], [10.426, 0.725, 11.546], [9.232, 2.933, 10.945], [6.523, 4.466, 5.78], [3.907, 4.44, 5.643], [3.986, 0.092, 5.889], [8.618, 8.882, 9.666], [1.427, 7.761, 5.814], [8.323, 10.082, 6.845], [4.503, 5.751, 12.607], [2.342, 5.036, 11.198], [5.176, 6.732, 5.881], [1.083, 5.178, 8.467], [6.45, 5.825, 7.998], [5.37, 0.556, 8.028], [8.0, 4.336, 18.987], [7.92, 3.82, 17.077], [7.995, 4.172, 21.79], [2.814, 10.261, 19.965], [4.69, 8.812, 19.66], [9.554, 5.52, 20.008], [7.996, 7.952, 23.169], [1.0, 6.706, 21.588], [4.495, 4.177, 21.8], [6.246, 5.288, 22.073], [4.494, 7.955, 23.175], [2.88, 7.694, 19.215], [6.246, 0.044, 22.082], [0.995, 4.176, 21.799], [9.745, 1.407, 23.562], [6.353, 1.616, 14.668], [2.744, 1.411, 23.569], [4.495, 2.707, 23.193], [6.246, 1.409, 23.559], [0.916, 9.638, 19.37], [1.354, 6.116, 19.132], [4.721, 1.602, 16.968], [2.746, 9.104, 23.606], [2.745, 3.856, 23.612], [0.806, 4.272, 18.484], [3.039, 2.429, 19.157], [9.742, 3.852, 23.611], [0.998, 9.43, 21.789], [4.488, 1.458, 21.606], [8.034, 6.235, 18.112], [2.744, 6.661, 23.553], [6.194, 0.029, 19.991], [7.994, 1.454, 21.604], [0.947, 1.134, 18.562], [2.682, 3.99, 15.009], [7.759, 0.882, 17.388], [6.475, 2.677, 18.946], [6.562, 2.427, 16.702], [4.312, 9.456, 17.766], [4.483, 6.706, 21.589], [3.022, 0.796, 17.793], [0.997, 7.954, 23.174], [6.247, 9.1, 23.601], [2.745, 0.05, 22.087], [7.995, 9.426, 21.783], [6.447, 7.988, 19.489], [5.302, 3.849, 15.627], [4.494, 9.431, 21.789], [2.942, 8.048, 16.998], [0.995, 2.707, 23.194], [7.858, 1.072, 19.363], [9.746, 6.657, 23.541], [0.956, 2.755, 19.658], [9.745, 5.287, 22.073], [2.745, 5.294, 22.078], [8.412, 7.336, 19.588], [10.433, 7.84, 19.125], [6.248, 3.853, 23.612], [2.299, 8.448, 15.214], [2.121, 6.195, 17.228], [6.244, 6.66, 23.54], [0.997, 1.459, 21.607], [7.995, 2.705, 23.19], [4.514, 4.655, 18.038], [9.54, -0.144, 19.936], [9.744, 9.097, 23.599], [1.634, 9.514, 17.542], [3.787, 5.022, 16.293], [9.747, 0.044, 22.082], [9.271, 2.7, 19.481], [7.994, 6.7, 21.585], [4.606, 3.686, 19.635], [7.326, 5.744, 15.096], [4.389, 6.867, 15.815], [6.303, 4.95, 20.041], [6.422, 9.371, 15.841], [8.438, 7.25, 9.709], [3.946, 2.201, 14.875], [2.781, 4.986, 20.068], [3.342, 0.95, 12.214], [10.424, 2.739, 16.39], [5.954, 7.516, 11.169], [2.382, 1.218, 15.978], [10.721, 10.048, 15.176], [3.401, 7.335, 13.833], [0.328, 4.447, 13.509]]}, "run_times": ["melt and quench of 2 cells with the learned potential PET-MAD, 64 runs (158 atoms): 3,027 to 5,849 s each on 4 vCPUs (AMD EPYC).", "r²SCAN relaxation, 123 runs (158 atoms): 144 to 1,060 s each on 16 vCPUs (AMD EPYC, Intel Xeon).", "HSE06 single point, 4 runs (158 atoms): 428 to 952 s each on 16 vCPUs (AMD EPYC, Intel Xeon)."]}